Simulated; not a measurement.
{"formula": "Bi6SiTe10", "space_group": "R-3m", "property": "surface energy and band edges", "of": {"face": "(0 0 0 1)", "termination": "Te, with Bi at 1.73 Å, Te at 3.79 Å, Bi at 5.85 Å, Te at 7.58 Å, Te at 10.56 Å, Bi at 12.30 Å, Te at 14.39 Å and Si at 15.95 Å beneath it as cut"}, "method": {"name": "r²SCAN+rVV10 on a slab, with HSE06 for the band edges that are marked so", "program": "dft", "known_error": "In our tests on ten faces, ionisation energies were on average 0.4 eV off in HSE06 and 0.8 in r²SCAN, and up to 1.1 and 1.7 too low (MgO), and seven faces' affinities 0.3 and 0.4 eV off on average, and up to 0.9 and 1.2; the surface energy is untested."}, "notes": ["Layers, chains or molecules can stay where the learned potential left them, with forces under the limit, so the outer atoms' moves are unsure.", "The cut breaks no bond between nearest neighbours.", "The slab is bare and stoichiometric. A learned potential (PET-OMat) chose its cut and starting positions, from which r²SCAN+rVV10 relaxed it, with its middle held. A reconstruction may have been missed.", "The remaining notes are on the crystal's structure and ground state.", "Without spin–orbit coupling, the gap in r²SCAN+rVV10 of a compound of Pb, Bi or Po can be far wider than the real one, as it is in PbTe and Bi₂Te₃.", "With spin–orbit coupling a gap in r²SCAN+rVV10 is usually too narrow, so it needn't be nearer the real one than the gap without."], "caution": "Some of these results are doubtful; see the notes after them.", "values": {"surface_energy_J_per_m2": 0.16, "cleavage_energy_meV_per_A2": 19.6, "ionisation_energy_eV": 5.09, "electron_affinity_eV": 4.36, "ionisation_energy_hse06_eV": 5.2, "electron_affinity_hse06_eV": 4.29, "gap_at_face_eV": 0.74, "tensile_surface_stress_averaged_over_directions_N_per_m": 0.2, "outer_atoms_move_out_from_slab_middle_A": {"Te": 0.02}}, "structure": {"cell": {"a": 4.353, "c": 104.715}, "sites": [["Bi", "6c", 0, 0, 0.2368], ["Bi", "6c", 0, 0, 0.2984], ["Bi", "6c", 0, 0, 0.4692], ["Si", "3a", 0, 0, 0], ["Te", "6c", 0, 0, 0.0515], ["Te", "6c", 0, 0, 0.1162], ["Te", "6c", 0, 0, 0.181], ["Te", "6c", 0, 0, 0.3482], ["Te", "6c", 0, 0, 0.4133]], "relaxed_in": "r²SCAN+rVV10", "starting_structure": "a guess, made by putting other elements into another crystal's structure, and relaxing or resizing it with learned potentials", "slab": {"atoms": 34, "thickness_A": 69.8, "surface_cell": {"a": 4.35, "b": 4.35, "gamma": 120.0}}}, "ground_state": {"method": "r²SCAN+rVV10", "program": "dft", "energy_above_hull_meV_per_atom": 53, "magnetic_order": "none"}, "notes_on_the_results": {"notes": ["The values leave out spin–orbit coupling, which takes the crystal's gap from 0.74 to 0.00 eV, and can move both band edges. If it inverts the bands, the real face may have states that cross the gap.", "The remaining notes are on the crystal's structure and ground state.", "Spin–orbit coupling takes the ground state's density of states at the Fermi level from 0.00 to 0.02 per eV per atom."]}, "run_times": {"this_property": ["The learned potential PET-OMat, first guess at the structure, which DFT may not use (17 atoms): 9 s on 4 vCPUs (Intel Xeon).", "The learned potential PET-OMat, screening and relaxations of candidate slabs, 2 runs: 4.0 min (at most 180 atoms, 1 face) and 9.3 min (at most 128 atoms, 16 faces) on 16 vCPUs (AMD EPYC).", "r²SCAN+rVV10 relaxation in a fixed cell, 2 runs (36 k-points, cell with vacuum): 12 s (17 atoms, 4 steps) and 22 s (34 atoms, 2 steps) on 16 vCPUs (AMD EPYC).", "r²SCAN+rVV10 single point, 3 runs (17 atoms): from 15 s (16 k-points, cell with vacuum) to 29 s (49 k-points) on 4 vCPUs (AMD EPYC), summing to 68 s.", "r²SCAN+rVV10 single point (34 atoms, 49 k-points, cell with vacuum): 17 s on 16 vCPUs (AMD EPYC).", "r²SCAN+rVV10 single point with band energies (34 atoms, 49 k-points, bands at 16 k-points, cell with vacuum): 35 s on 16 vCPUs (AMD EPYC).", "r²SCAN+rVV10 single point with band energies (17 atoms, 49 k-points, bands at 1 k-point): 10 s on 4 vCPUs (AMD EPYC).", "HSE06 single point with band energies (17 atoms, 49 k-points, bands at 5 k-points): 56 s on 32 vCPUs (AMD EPYC).", "HSE06 single point (17 atoms, 16 k-points, cell with vacuum): 44 s on 16 vCPUs (AMD EPYC).", "Together these used 4.7 vCPU-hours."]}}